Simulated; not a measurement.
{"formula": "Sc6Co5Zn", "space_group": "Immm", "property": "electric field gradients and quadrupole couplings", "method": {"name": "r²SCAN", "program": "dft", "known_error": "In our tests on 74 crystals, none a known magnet or with a U, 83 quadrupole couplings lay typically 10% from the measured ones, but small ones can be far off, and in four salts with nearly degenerate d orbitals Fe's Mössbauer splittings were mostly 1.6 to 3 times too large."}, "notes": ["The gradients are for atoms at rest. Vzz is the tensor's principal value of largest size. A coupling is the size of eQVzz/h, for the isotope's tabulated quadrupole moment Q (Stone, IAEA, INDC(NDS)-0833, 2021). A site's number counts its element's sites in the structure's order.", "The gradients are those of the magnetic state, whose order, uneven filling of the orbitals or slight distortion can give a site a gradient or an asymmetry that the structure's symmetry forbids. Where it makes a site's atoms differ, the largest is given. An NQR line leaves out the hyperfine field of that order, which would split it.", "The remaining notes are on the crystal's structure and ground state.", "r²SCAN puts the magnetic metals Cr, Fe and Co too low in energy beside many of their compounds, so one that has been made can seem unstable, most of all where that element is among its competing phases.", "r²SCAN can give a metal moments that are too large, or that the real one lacks, and can choose the wrong order."], "caution": "Some of these results are doubtful; see the notes after them.", "structure": {"cell": {"a": 4.503, "b": 6.409, "c": 13.467}, "sites": [["Sc", "4g", 0, 0.2354, 0], ["Sc", "8l", 0, 0.2573, 0.3285], ["Co", "2b", 0, 0.5, 0.5], ["Co", "4i", 0, 0, 0.1664], ["Co", "4j", 0.5, 0, 0.3361], ["Zn", "2c", 0.5, 0.5, 0]], "relaxed_in": "r²SCAN", "starting_structure": "a calculated one from the Alexandria database"}, "values": {"sites": {"Sc1": {"Vzz_1e21_V_per_m2": 0.63, "asymmetry": 0.57, "Vzz_axis": "along a", "isotope": "45Sc", "quadrupole_coupling_size_MHz": 3.33, "highest_NQR_line_MHz": 0.688}, "Sc2": {"Vzz_1e21_V_per_m2": 0.7, "asymmetry": 0.09, "Vzz_axis": "along its bonds to Co and Zn", "isotope": "45Sc", "quadrupole_coupling_size_MHz": 3.73, "highest_NQR_line_MHz": 0.799}, "Co1": {"Vzz_1e21_V_per_m2": 2.55, "asymmetry": 0.39, "isotope": "59Co", "quadrupole_coupling_size_MHz": 25.9, "highest_NQR_line_MHz": 5.47}, "Co2": {"Vzz_1e21_V_per_m2": -0.44, "asymmetry": 0.64, "isotope": "59Co", "quadrupole_coupling_size_MHz": 4.43, "highest_NQR_line_MHz": 0.908}, "Co3": {"Vzz_1e21_V_per_m2": -1.31, "asymmetry": 0.62, "isotope": "59Co", "quadrupole_coupling_size_MHz": 13.3, "highest_NQR_line_MHz": 2.73}, "Zn": {"Vzz_1e21_V_per_m2": null}}}, "ground_state": {"method": "r²SCAN", "program": "dft", "energy_above_hull_meV_per_atom": 17, "magnetic_order": "ferromagnetic"}, "notes_on_the_results": {"notes": ["In 10²¹ V/m², Vzz comes out as +0.11 (asymmetry 0.50) at Zn. That isn't given as a value, since it changes much with the k-points.", "At Co1, Co2 and Co3, a coarser mesh of k-points may change the gradient by up to a quarter, or by 0.04 × 10²¹ V/m² where it is small."]}, "run_times": {"this_property": ["r²SCAN single point with electric field gradients, 2 runs (12 atoms, spin-polarised): 57 s (480 k-points) and 1.9 min (960 k-points) on 16 vCPUs (AMD EPYC)."]}}